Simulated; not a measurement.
{"material": "amorphous Ba₀.₆Ta₀.₄O₁.₆ on monolayer MoSe₂", "family": "amorphous insulators on monolayer channels", "design": {"channel": "MoSe2", "host": "Ba", "guest": "Ta", "share": 0.4, "nitrogen": 0}, "what": "one periodic stack of amorphous Ba₀.₆Ta₀.₄O₁.₆ and monolayer MoSe₂, with two interfaces", "formula": "Ba27Mo12Ta18H8O76Se24", "method": "A stack is periodic, with one perfect trigonal prismatic sheet of 12 formula units between the two faces of a film of the insulator. The film was melted and quenched alone by the learned potential PET-MAD, with every mass set to 25 u, and four hydrogens on each face, which extra anions balance (two H₂O in an oxide). Restraints kept it within 21 Å, the anions apart, and each hydrogen on an anion near its face. That potential, with D3's dispersion, laid the sheet on the film and set the stack's height. Then r²SCAN+rVV10 relaxed its atoms for up to about eight steps at Γ, and r²SCAN at one other k-point lined up the sheet and the film's middle by the potentials at their atoms. The insulator's edges are medians over 6 cells of the glass alone, which PET-MAD quenched and r²SCAN relaxed. They are from PBE0 with 1/ε∞ of exact exchange, in one snapshot of PET-MAD's zero-point and 300 K vibrations. The sheet is cut from the 2H crystal, as r²SCAN+rVV10 relaxes that. Its edges are the free sheet's in HSE06, each moved as spin–orbit coupling moves r²SCAN's. The code is our DFT code, but for the crystal, the spin–orbit shifts and the glass's ε∞, which are VASP's.", "check_against_measurements": {"summary": "This method failed its check, against 20 barriers for holes by photoemission on MoS₂ and WS₂ of one or more layers. A change of insulator was 1.31 eV off (root mean square), where 0.5 was allowed and predicting no change gives 1.28. The values were 1.0 eV off, and the worst, one each of TiO₂ and ZnO, 2.5 eV. Three changes of channel on silica were 0.95 eV off, against 0.57. Six conduction edges by internal photoemission were from 0.4 eV too low to 1.4 eV too high. These figures are from before hydrogen was tethered to the anions in the melt. The channel's gap, which the barrier for electrons subtracts, is unchecked, as are the density, the permittivity and the bonds.", "properties": {}}, "caveats": ["The barriers rest on the dipoles of the film's faces, which the potential and the assumed amount of hydrogen set, and the standard errors leave that out. The potential feels no long-range field, and nothing keeps a film unpolarised. So a stack's barriers are for the film's middle, between faces whose own can differ by 2 eV. An insulator that is grown on a sheet may meet it quite differently, and its screening of the sheet's gap isn't included.", "A stack has a gap if r²SCAN gives it over 0.3 eV at its one k-point. The others are averaged in, and the mean is unsound if they are the majority.", "By our own rule, a cell is partly crystallised if its cations' strongest Bragg peak is over half a perfect crystal's. Glassy ones have 0.15 to 0.4 of it, and some lie between.", "The hybrid's gaps of these glasses can miss those of real films by about 2 eV either way. Silica's is 9.9 eV against a measured 8.9 (Afanas'ev and Stesmans, 2000).", "The quick quench leaves defects in some films, such as molecules of water, or silicon with under four anions."], "this_stack": {"electron_barrier_ev": 2.956, "hole_barrier_ev": 1.152, "r2scan_gap_at_one_k_point_ev": 1.175}, "mean_of_all_stacks": {"electron_barrier_ev": 3.203, "hole_barrier_ev": 0.907, "percent_with_a_gap": 100.0}, "partly_crystallised": false, "strongest_bragg_peak_of_the_cations": 0.36, "closest_pair_across_without_hydrogen": {"atoms": "Se–O", "angstrom": 2.97}, "hydrogens_on_no_anion": 0, "oxygens_with_two_or_more_hydrogens": 1, "quench_ps": 15.9, "structure_from_learned_potential": {"lattice_angstrom": [[11.46, 0.0, 0.0], [-5.73, 9.924, 0.0], [0.0, 0.0, 27.453]], "sites_fractional": [["Mo", 0.1722, 0.6642, 0.0534], ["Se", 0.8417, 0.3327, 0.9927], ["Se", 0.8381, 0.3296, 0.1137], ["Mo", 0.3349, 0.9934, 0.0511], ["Se", 0.0063, 0.6654, 0.994], ["Se", 0.0063, 0.6646, 0.1142], ["Mo", 0.1713, 0.1627, 0.0529], ["Se", 0.8385, 0.8303, 0.9932], ["Se", 0.8383, 0.831, 0.1135], ["Mo", 0.3393, 0.4978, 0.0535], ["Se", 0.0048, 0.1635, 0.9928], ["Se", 0.0054, 0.163, 0.1135], ["Mo", 0.5057, 0.8305, 0.0525], ["Se", 0.1721, 0.4968, 0.9934], ["Se", 0.1722, 0.4976, 0.1135], ["Mo", 0.5054, 0.3322, 0.0524], ["Se", 0.1687, 0.9957, 0.9918], ["Se", 0.1735, 0.9975, 0.1132], ["Mo", 0.6723, 0.6654, 0.0539], ["Se", 0.3379, 0.331, 0.9924], ["Se", 0.3388, 0.3296, 0.1132], ["Mo", 0.8384, 0.9968, 0.0532], ["Se", 0.5059, 0.6634, 0.9931], ["Se", 0.5051, 0.6651, 0.1135], ["Mo", 0.6762, 0.1639, 0.0521], ["Se", 0.3377, 0.8277, 0.9916], ["Se", 0.3392, 0.8315, 0.1124], ["Mo", 0.8409, 0.4978, 0.0539], ["Se", 0.5076, 0.1641, 0.9925], ["Se", 0.5037, 0.1603, 0.1085], ["Mo", 0.0054, 0.8309, 0.0537], ["Se", 0.6757, 0.501, 0.9941], ["Se", 0.6718, 0.4966, 0.1137], ["Mo", 0.0054, 0.3301, 0.0536], ["Se", 0.673, 0.9962, 0.9918], ["Se", 0.6712, 0.997, 0.1132], ["O", 0.818, 0.128, 0.3715], ["O", 0.9712, 0.5741, 0.5595], ["O", 0.3746, 0.091, 0.79], ["Ba", 0.0448, 0.0776, 0.6131], ["Ta", 0.3513, 0.0105, 0.8514], ["Ba", 0.3452, 0.7461, 0.702], ["Ba", 0.8452, 0.0702, 0.2607], ["O", 0.5301, 0.4164, 0.4582], ["Ta", 0.4382, 0.7234, 0.5583], ["Ba", 0.6927, 0.3818, 0.7183], ["O", 0.9087, 0.9244, 0.7761], ["O", 0.2139, 0.3119, 0.5462], ["Ta", 0.3158, 0.207, 0.7546], ["Ta", 0.4093, 0.3117, 0.3173], ["O", 0.8942, 0.5547, 0.6598], ["Ta", 0.5889, 0.9002, 0.8345], ["O", 0.7677, 0.3037, 0.867], ["O", 0.8568, 0.7317, 0.575], ["O", 0.5085, 0.0594, 0.666], ["O", 0.6976, 0.323, 0.4355], ["Ba", 0.0887, 0.2614, 0.3639], ["O", 0.3959, 0.4802, 0.3339], ["Ta", 0.833, 0.7631, 0.8312], ["Ba", 0.8021, 0.8605, 0.5005], ["O", 0.2269, 0.8709, 0.6604], ["O", 0.1687, 0.6146, 0.2924], ["O", 0.1446, 0.7954, 0.4706], ["Ba", 0.4232, 0.4862, 0.6638], ["O", 0.1736, 0.7085, 0.7707], ["O", 0.269, 0.6741, 0.3946], ["Ba", 0.7515, 0.9845, 0.7218], ["O", 0.7823, 0.9393, 0.5877], ["O", 0.2045, 0.057, 0.7118], ["Ba", 0.5303, 0.2055, 0.2216], ["O", 0.3362, 0.6541, 0.5028], ["O", 0.6988, 0.3684, 0.5865], ["Ta", 0.5012, 0.2474, 0.4212], ["O", 0.7636, 0.2421, 0.7652], ["O", 0.2401, 0.3177, 0.7417], ["Ta", 0.8216, 0.5501, 0.5997], ["Ba", 0.0787, 0.5504, 0.4727], ["Ta", 0.0757, 0.2165, 0.4994], ["O", 0.9796, 0.1951, 0.7661], ["O", 0.957, 0.0939, 0.4453], ["Ba", 0.1328, 0.8529, 0.5554], ["Ba", 0.1423, 0.9847, 0.2766], ["Ta", 0.9881, 0.0743, 0.8213], ["O", 0.6686, 0.5738, 0.6327], ["O", 0.5128, 0.4043, 0.2603], ["O", 0.4884, 0.7643, 0.8849], ["O", 0.9662, 0.0112, 0.3436], ["O", 0.6775, 0.8643, 0.3291], ["Ba", 0.6492, 0.6575, 0.283], ["O", 0.4347, 0.5897, 0.753], ["Ba", 0.079, 0.4387, 0.5992], ["Ta", 0.5462, 0.568, 0.7944], ["O", 0.114, 0.4743, 0.703], ["Ba", 0.7703, 0.5622, 0.4185], ["O", 0.1617, 0.8375, 0.347], ["O", 0.9935, 0.3281, 0.2834], ["O", 0.5847, 0.3869, 0.359], ["O", 0.3116, 0.1005, 0.6024], ["O", 0.4106, 0.1354, 0.4761], ["Ba", 0.22, 0.4197, 0.8309], ["Ba", 0.4042, 0.5319, 0.4241], ["O", 0.3345, 0.2277, 0.3881], ["O", 0.3622, 0.1357, 0.893], ["Ta", 0.3451, 0.0577, 0.663], ["O", 0.4722, 0.522, 0.8564], ["Ba", 0.6912, 0.1137, 0.5998], ["O", 0.9268, 0.9303, 0.8686], ["O", 0.3214, 0.6382, 0.6106], ["O", 0.9727, 0.5376, 0.3791], ["Ba", 0.4494, 0.312, 0.5419], ["O", 0.4826, 0.3737, 0.7821], ["O", 0.1549, 0.3607, 0.4526], ["Ta", 0.0717, 0.3004, 0.7058], ["Ba", 0.0103, 0.7883, 0.7181], ["O", 0.2196, 0.6248, 0.8689], ["O", 0.0709, 0.0458, 0.5193], ["O", 0.5861, 0.7674, 0.6588], ["O", 0.8335, 0.8101, 0.4102], ["O", 0.9428, 0.5626, 0.8901], ["Ba", 0.7502, 0.1491, 0.4588], ["Ba", 0.1205, 0.9771, 0.4192], ["O", 0.516, 0.8776, 0.7751], ["O", 0.2001, 0.8421, 0.8613], ["O", 0.3278, 0.9531, 0.2272], ["O", 0.1724, 0.1419, 0.8122], ["O", 0.2282, 0.2405, 0.2903], ["O", 0.6629, 0.9074, 0.4345], ["O", 0.4858, 0.7224, 0.2426], ["Ta", 0.7275, 0.7725, 0.6221], ["Ba", 0.7461, 0.2869, 0.335], ["Ta", 0.1388, 0.6655, 0.3522], ["Ta", 0.0945, 0.6564, 0.8294], ["O", 0.7663, 0.6397, 0.8805], ["Ba", 0.5801, 0.3674, 0.8834], ["Ba", 0.4009, 0.8982, 0.4519], ["O", 0.9712, 0.7239, 0.813], ["O", 0.5774, 0.6837, 0.5582], ["O", 0.5073, 0.9986, 0.8632], ["Ba", 0.2713, 0.4756, 0.2542], ["O", 0.6582, 0.116, 0.2651], ["O", 0.4322, 0.2496, 0.6967], ["O", 0.8794, 0.8557, 0.2385], ["O", 0.8658, 0.8614, 0.6674], ["O", 0.0038, 0.4568, 0.8145], ["O", 0.9129, 0.2015, 0.6663], ["O", 0.5009, 0.9069, 0.5502], ["O", 0.4076, 0.1491, 0.2994], ["O", 0.6581, 0.769, 0.8193], ["Ta", 0.8609, 0.2678, 0.8213], ["O", 0.728, 0.6178, 0.7753], ["O", 0.9922, 0.2222, 0.8583], ["Ta", 0.7958, 0.9458, 0.3808], ["O", 0.7678, 0.0466, 0.826], ["O", 0.1752, 0.304, 0.6518], ["Ba", 0.4631, 0.9225, 0.3039], ["O", 0.5148, 0.1009, 0.3908], ["O", 0.9404, 0.2363, 0.5313], ["H", 0.0194, 0.4224, 0.2824], ["H", 0.4975, 0.7556, 0.2098], ["H", 0.8785, 0.8333, 0.2046], ["H", 0.3027, 0.8868, 0.2019], ["H", 0.886, 0.4637, 0.8855], ["H", 0.3076, 0.693, 0.8814], ["H", 0.8785, 0.5979, 0.8906], ["H", 0.4951, 0.6826, 0.8832]]}, "structure_after_r2scan": {"lattice_angstrom": [[11.46, 0.0, 0.0], [-5.73, 9.924, 0.0], [0.0, 0.0, 27.453]], "sites_fractional": [["Mo", 0.2266, 0.6535, 0.0502], ["Se", 0.8956, 0.3217, 0.9878], ["Se", 0.8924, 0.3178, 0.1096], ["Mo", 0.3903, 0.9851, 0.0482], ["Se", 0.0619, 0.6544, 0.99], ["Se", 0.0593, 0.6525, 0.1109], ["Mo", 0.2248, 0.1519, 0.0486], ["Se", 0.8922, 0.818, 0.9886], ["Se", 0.8914, 0.82, 0.1099], ["Mo", 0.3934, 0.4877, 0.0499], ["Se", 0.0586, 0.1525, 0.9879], ["Se", 0.0584, 0.1516, 0.1094], ["Mo", 0.5589, 0.8201, 0.0488], ["Se", 0.2269, 0.4874, 0.989], ["Se", 0.2256, 0.4855, 0.1103], ["Mo", 0.559, 0.3195, 0.0487], ["Se", 0.2213, 0.9831, 0.9884], ["Se", 0.226, 0.9873, 0.1098], ["Mo", 0.7252, 0.6534, 0.0497], ["Se", 0.3914, 0.3213, 0.9889], ["Se", 0.3919, 0.3186, 0.1094], ["Mo", 0.8921, 0.9855, 0.0486], ["Se", 0.5593, 0.653, 0.9887], ["Se", 0.5594, 0.6548, 0.1103], ["Mo", 0.7286, 0.1532, 0.0476], ["Se", 0.3906, 0.8184, 0.9883], ["Se", 0.3934, 0.8216, 0.1098], ["Mo", 0.8942, 0.4859, 0.0497], ["Se", 0.5595, 0.1524, 0.9876], ["Se", 0.5613, 0.151, 0.1066], ["Mo", 0.0583, 0.819, 0.0502], ["Se", 0.7284, 0.4881, 0.9897], ["Se", 0.7254, 0.4852, 0.1099], ["Mo", 0.0594, 0.3193, 0.0491], ["Se", 0.7258, 0.9849, 0.9872], ["Se", 0.7264, 0.987, 0.109], ["O", 0.7877, 0.1248, 0.3706], ["O", 0.9615, 0.5795, 0.5606], ["O", 0.3864, 0.1124, 0.7973], ["Ba", 0.0376, 0.0845, 0.6123], ["Ta", 0.3561, 0.0183, 0.8563], ["Ba", 0.3455, 0.7574, 0.7032], ["Ba", 0.8057, 0.0644, 0.2639], ["O", 0.5005, 0.4134, 0.4566], ["Ta", 0.4265, 0.7266, 0.5594], ["Ba", 0.6896, 0.3842, 0.7179], ["O", 0.9116, 0.9369, 0.7786], ["O", 0.1891, 0.3121, 0.5476], ["Ta", 0.3188, 0.2139, 0.7567], ["Ta", 0.3777, 0.3104, 0.3148], ["O", 0.8866, 0.5495, 0.6596], ["Ta", 0.5893, 0.9069, 0.8377], ["O", 0.7659, 0.3102, 0.872], ["O", 0.8451, 0.7362, 0.5767], ["O", 0.4992, 0.0586, 0.6674], ["O", 0.6651, 0.3193, 0.4321], ["Ba", 0.0571, 0.2599, 0.364], ["O", 0.3675, 0.4804, 0.3309], ["Ta", 0.8352, 0.7757, 0.8318], ["Ba", 0.7822, 0.8644, 0.5022], ["O", 0.2169, 0.873, 0.6609], ["O", 0.1306, 0.6082, 0.2937], ["O", 0.1276, 0.7976, 0.4719], ["Ba", 0.4183, 0.4922, 0.6647], ["O", 0.1765, 0.7132, 0.7753], ["O", 0.2448, 0.6749, 0.3943], ["Ba", 0.7498, 0.9915, 0.7251], ["O", 0.7733, 0.9443, 0.5905], ["O", 0.2075, 0.056, 0.7182], ["Ba", 0.4803, 0.1903, 0.2177], ["O", 0.3222, 0.6545, 0.5044], ["O", 0.6832, 0.3774, 0.5844], ["Ta", 0.4686, 0.2446, 0.4191], ["O", 0.7612, 0.2501, 0.7698], ["O", 0.2407, 0.3211, 0.7424], ["Ta", 0.8116, 0.5547, 0.6004], ["Ba", 0.0596, 0.5527, 0.4739], ["Ta", 0.0524, 0.2184, 0.4995], ["O", 0.9821, 0.2045, 0.7688], ["O", 0.9331, 0.0969, 0.4461], ["Ba", 0.1205, 0.8581, 0.5558], ["Ba", 0.1034, 0.9813, 0.2792], ["Ta", 0.9928, 0.0871, 0.8241], ["O", 0.6678, 0.5837, 0.6386], ["O", 0.4792, 0.3974, 0.2572], ["O", 0.4866, 0.7645, 0.8864], ["O", 0.9367, 0.009, 0.3447], ["O", 0.6463, 0.859, 0.3312], ["Ba", 0.6074, 0.6548, 0.2797], ["O", 0.4346, 0.5988, 0.7537], ["Ba", 0.0697, 0.4444, 0.6012], ["Ta", 0.5495, 0.5796, 0.7939], ["O", 0.118, 0.4807, 0.7064], ["Ba", 0.7393, 0.5602, 0.4158], ["O", 0.1302, 0.8344, 0.3481], ["O", 0.9581, 0.3248, 0.2829], ["O", 0.5516, 0.3833, 0.3562], ["O", 0.3011, 0.105, 0.6044], ["O", 0.3817, 0.1336, 0.4745], ["Ba", 0.2197, 0.437, 0.8266], ["Ba", 0.3772, 0.5306, 0.4219], ["O", 0.3034, 0.2285, 0.3863], ["O", 0.3697, 0.1386, 0.9008], ["Ta", 0.3372, 0.0596, 0.6644], ["O", 0.4693, 0.5285, 0.8549], ["Ba", 0.6838, 0.1152, 0.6001], ["O", 0.9298, 0.9394, 0.8707], ["O", 0.3129, 0.6451, 0.6127], ["O", 0.9462, 0.5348, 0.3824], ["Ba", 0.4271, 0.3123, 0.5407], ["O", 0.4905, 0.3869, 0.7808], ["O", 0.1319, 0.3624, 0.4529], ["Ta", 0.0702, 0.3051, 0.7072], ["Ba", 0.0022, 0.7872, 0.7185], ["O", 0.2134, 0.6293, 0.8745], ["O", 0.0528, 0.0495, 0.5187], ["O", 0.5836, 0.7764, 0.6633], ["O", 0.8058, 0.8101, 0.4123], ["O", 0.9351, 0.5731, 0.8923], ["Ba", 0.73, 0.1575, 0.4584], ["Ba", 0.0964, 0.9775, 0.4213], ["O", 0.5134, 0.8881, 0.7792], ["O", 0.2012, 0.8514, 0.8648], ["O", 0.2834, 0.9381, 0.2274], ["O", 0.177, 0.1548, 0.8156], ["O", 0.1947, 0.2403, 0.2889], ["O", 0.6398, 0.9117, 0.4368], ["O", 0.4446, 0.7174, 0.24], ["Ta", 0.7223, 0.7793, 0.6256], ["Ba", 0.7121, 0.2832, 0.3331], ["Ta", 0.1092, 0.6633, 0.3538], ["Ta", 0.0932, 0.666, 0.8333], ["O", 0.7596, 0.6471, 0.8797], ["Ba", 0.5754, 0.3737, 0.8794], ["Ba", 0.3833, 0.8984, 0.452], ["O", 0.9727, 0.7344, 0.8148], ["O", 0.565, 0.6852, 0.5628], ["O", 0.5089, 0.0025, 0.8693], ["Ba", 0.2309, 0.4708, 0.2537], ["O", 0.6171, 0.1127, 0.2627], ["O", 0.4288, 0.2525, 0.6977], ["O", 0.8427, 0.857, 0.2372], ["O", 0.8644, 0.8705, 0.6695], ["O", 0.9992, 0.4656, 0.8186], ["O", 0.909, 0.2094, 0.6689], ["O", 0.4917, 0.9105, 0.5513], ["O", 0.3694, 0.1434, 0.2978], ["O", 0.659, 0.7791, 0.8198], ["Ta", 0.8587, 0.2757, 0.8257], ["O", 0.733, 0.6341, 0.7745], ["O", 0.9956, 0.2348, 0.8607], ["Ta", 0.7669, 0.9434, 0.3821], ["O", 0.7682, 0.0551, 0.8297], ["O", 0.1719, 0.3064, 0.6533], ["Ba", 0.4227, 0.9245, 0.3062], ["O", 0.4793, 0.0972, 0.388], ["O", 0.9182, 0.2389, 0.5321], ["H", 0.9846, 0.4195, 0.2837], ["H", 0.4519, 0.7649, 0.2102], ["H", 0.8475, 0.8327, 0.204], ["H", 0.2552, 0.861, 0.2066], ["H", 0.8816, 0.4736, 0.8886], ["H", 0.3052, 0.695, 0.8847], ["H", 0.8679, 0.6058, 0.8907], ["H", 0.4921, 0.6821, 0.8827]]}, "definitions": "The barrier for holes is the channel's valence edge less the insulator's, and that for electrons is the insulator's conduction edge less the channel's. By our own rule, the glass's valence edge passes over one filled level for every 20 anions, which in oxides usually puts it 0.2 to 0.7 eV under the highest, and with nitrogen can put it further. Its conduction edge passes over up to as many empty levels that are spread over fewer than ten atoms.", "run_times": ["r²SCAN and HSE06 on the channel in our DFT code, 2 runs (3 to 12 atoms): 10 to 58 s each on 16 vCPUs (AMD EPYC).", "melt, quench and vibrations of the glass with PET-MAD, 6 runs (91 atoms): 1,327 to 1,896 s each on 4 vCPUs (AMD EPYC).", "r²SCAN relaxation of the glass in our DFT code, 6 runs (91 atoms): 195 to 1,430 s each on 16 vCPUs (AMD EPYC, Intel Xeon).", "levels of the glass in our DFT code, once with HSE06 and twice with dielectric-dependent PBE0, 6 runs (91 atoms): 225 to 419 s each on 16 vCPUs (AMD EPYC).", "melt and quench of the film with PET-MAD, 16 runs (129 atoms): 1,557 to 2,532 s each on 4 vCPUs (AMD EPYC).", "relaxation of the sheet on the film with PET-MAD and D3, 16 runs (165 atoms): 388 to 920 s each on 4 vCPUs (AMD EPYC).", "r²SCAN+rVV10 relaxation of the stack in our DFT code, 16 runs (165 atoms): 110 to 252 s each on 16 vCPUs (AMD EPYC, Intel Xeon)."]}